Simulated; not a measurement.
{"formula": "V0.75Ti0.25O2", "space_group": "Pnma", "property": "random alloy", "of": {"alloy": "V1-xTixO2", "x": 0.25}, "method": {"name": "r²SCAN+U (U = 1.4 eV on Ti and 1 eV on V) on a special quasirandom cell of 60 atoms, at 0 K and without the entropy of mixing; the gap is HSE06's without spin–orbit coupling, from that cell's highest filled level to its lowest empty one", "program": "The DFT code, and icet 4.0 for the arrangement", "known_error": "In our tests on seven magnetic oxides of Ti or V, HSE06's gap was 0.9 to 2.2 eV wider than the measured one."}, "notes": ["Those differ slightly, which adds to the error of any difference between the runs, and can by itself fail a check.", "The gap is that of one small arrangement, whose outermost levels may lie on a few atoms, so it can differ in a larger cell.", "HSE06 can hold up the moments of an open d shell, and open a false gap in a compound that is really a metal, or make a real gap far too wide.", "r²SCAN+U can choose the wrong magnetic order for an end member, or give one to a crystal that really has none.", "The distances are means over each shared site's 6 nearest atoms.", "The formation energy is relative to Ti's fitted energy, V's fitted energy and O₂'s fitted energy.", "The TiO₂ on the hull lies 8 meV per atom below its usual form, which is in space group P4_2/mnm (COD 9001681)."], "caution": "Some of these results are doubtful; see the notes after them.", "values": {"band_gap_eV": 2.52, "mixing_energy_meV_per_atom": -9.6, "interaction_parameter_eV_per_shared_site": -0.154, "formation_energy_eV_per_atom": -2.608, "net_spin_moment_μB_per_atom": 0.25, "mean_sizes_of_spin_moments_in_atomic_spheres_μB": {"V": 0.8}, "density_g_per_cm3": 4.17, "volume_Å3_per_atom": 10.91, "volume_above_vegards_law_percent": 0.4, "mean_nearest_neighbour_distances_Å": {"V–O": 1.94, "Ti–O": 1.96}}, "structure": {"cell": {"a": 9.269, "b": 3.008, "c": 4.696}, "sites": [[{"V": 0.75, "Ti": 0.25}, "4c", 0.1357, 0.25, -0.0221], ["O", "4c", 0.2761, 0.25, 0.2877], ["O", "4c", 0.4614, 0.25, 0.6957]], "relaxed_in": "r²SCAN+U", "starting_structure": "one between the relaxed VO2 and TiO2, both begun in the structure of VO2, which is a measured one from the Crystallography Open Database"}, "ground_state": {"method": "r²SCAN+U", "program": "dft", "energy_above_hull_meV_per_atom": 66}, "notes_on_the_results": {"notes": ["Among measured and predicted phases the hull is of VO2 (P2_1/c) and TiO2 (I4_1/amd), and lies 76 meV per atom below the end members in this structure, from which the mixing energy is taken.", "The cell's spins were started in the ferromagnetic order that was found for VO2, with its ions' orbitals filled as in the end members. No other start was tried, so a lower state may exist, and a real alloy's spins may be disordered. The mixing energy is taken from each end member's own lowest state, which for TiO2 has no moments.", "A U can give moments to a compound with one d electron that really has none, as it does the metal SrVO₃, and VO₂, whose ions really pair. An end member here has similarly small moments, so the alloy's values may share that doubt.", "The structure is the supercell's average, in VO2's symmetry, and the atoms lie up to 0.07 Å from its sites. A learned potential took the relaxation's first steps, and DFT finished it.", "Another structure of this formula, one from the Materials Project in space group Cm, lies 40 meV per atom below the crystal. That structure has a formation energy of −2.648 eV per atom and 11.5 Å³ per atom, and is listed with 12 atoms in its primitive cell. On its own mesh of k-points, that structure's gap is zero in r²SCAN+U (a full calculation may find another magnetic order, and a gap that differs by about 1 eV)."]}, "run_times": {"this_property": ["r²SCAN+U single point, 29 runs (12 atoms): from 8 s (36 k-points, spin-polarised, light settings) to 39 s (216 k-points, spin-polarised, light settings) on 4 vCPUs (AMD EPYC), summing to 8.5 min.", "r²SCAN+U single point, 22 runs (spin-polarised): from 7 s (24 atoms, 80 k-points, light settings) to 41 s (12 atoms, 704 k-points) on 16 vCPUs (AMD EPYC), summing to 6.1 min.", "r²SCAN+U search for the lowest filling of the orbitals, 4 runs (12 atoms, 30 k-points, spin-polarised, light settings): 10 s to 2.8 min each on 4 vCPUs (AMD EPYC), summing to 3.8 min.", "r²SCAN+U relaxation, 5 runs (spin-polarised): from 15 s (12 atoms, 140 k-points, 10 steps) to 12 min (60 atoms, 72 k-points, 6 steps) on 16 vCPUs (AMD EPYC), summing to 14 min.", "r²SCAN+U relaxation (12 atoms, 64 k-points, 6 steps): 11 s on 4 vCPUs (AMD EPYC).", "r²SCAN+U single point with band energies, 7 runs (12 atoms): from 7 s (270 k-points, bands at 99 k-points) to 32 s (704 k-points, bands at 484 k-points, spin-polarised) on 16 vCPUs, summing to 2.1 min.", "r²SCAN+U single point with band energies, 2 runs (12 atoms, 270 k-points): 10 s (bands at 7 k-points) and 11 s (bands at 12 k-points) on 4 vCPUs (AMD EPYC).", "r²SCAN+U single point with band energies, 3 runs (60 atoms, 175 k-points, spin-polarised): from 20 min (bands at 30 k-points) to 23 min (bands at 60 k-points) on 32 vCPUs (AMD EPYC), summing to 64 min.", "The learned potential PET-MAD, first guess at the structure, which DFT may not use (12 atoms): 11 s on 4 vCPUs (AMD EPYC).", "The learned potential PET-OMat, relaxations of the shaken end members, with the choice of their supercell (60 atoms): 34 s on 4 vCPUs (AMD EPYC).", "icet and the learned potential PET-OMat, search for a special quasirandom structure, and its relaxation to start DFT from (60 atoms): 45 s on 4 vCPUs (AMD EPYC).", "r²SCAN+U relaxation, unconverged (60 atoms, 72 k-points, spin-polarised, 6 steps): 44 min on 16 vCPUs (AMD EPYC).", "r²SCAN+U single point (60 atoms, 175 k-points, spin-polarised): 59 min on 32 vCPUs (AMD EPYC).", "HSE06 single point with band energies (60 atoms, 12 k-points, bands at 5 k-points, spin-polarised): 5.5 min on 32 vCPUs (AMD EPYC).", "Together these used 88 vCPU-hours.", "Its runs, timed or not, include those on its pure end members."]}}